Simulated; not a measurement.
{"formula": "Ni3Tl2S2", "space_group": "R-3m", "property": "a calculation that gave no result", "of": {"calculation": "small strains"}, "method": {"name": "small strains, for the crystal as relaxed in r²SCAN", "program": "The DFT code for the ground state"}, "caution": "The crystal's structure or ground state is in some doubt; see the notes after the results.", "structure": {"cell": {"a": 5.487, "c": 13.879}, "sites": [["Ni", "9d", 0.5, 0, 0.5], ["Tl", "3a", 0, 0, 0], ["Tl", "3b", 0, 0, 0.5], ["S", "6c", 0, 0, 0.2719]], "relaxed_in": "r²SCAN", "starting_structure": "a calculated one from the Materials Project"}, "ground_state": {"method": "r²SCAN", "program": "dft", "energy_above_hull_meV_per_atom": 0, "magnetic_order": "ferromagnetic", "kind_of_order_is_decided_in_this_method": false}, "notes_on_the_results": {"notes": ["A strained cell's electrons did not reach self-consistency.", "The remaining notes are on the crystal's structure and ground state.", "The magnetic order is undecided, since the lowest states are too close to rank with confidence. DFT often gives a metal weak moments that the real one lacks, so this one's may not be real."]}, "run_times": {"this_calculation": ["r²SCAN relaxation in a fixed cell for the elastic constants, with its SCF unconverged, 4 runs (7 atoms, 13×13×13 k-mesh, spin-polarised): from 12 min (2 steps) to 28 min (3 steps) on 16 vCPUs (AMD EPYC), summing to 87 min."]}}